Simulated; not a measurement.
{"formula": "ZnAl10O16", "space_group": "R3m", "property": "point defect", "of": {"defect": "Al vacancy", "site": ["Al", "3a", 0, 0, 0.6213]}, "method": {"name": "HSE06 supercell at one k-point, with the atoms held where r²SCAN left them after a search in PBEsol, and corrected for its size", "program": "VASP 6.6.1, with our DFT code for the band gap and the permittivities, and pydefect 0.10.1 for the correction", "known_error": "This sort of defect wasn't checked systematically, but donors' levels deeper than 0.1 eV were 0.3 eV from measured ones on average, and anion vacancies' 0.5 eV; it binds localised holes less deeply than our study in r²SCAN, by up to 2 eV in the widest gaps."}, "notes": ["At a charge of −1 or above, the vacancy's holes can bond the anions around it in many ways. So further starting structures brought those anions together, or moved one towards the empty site. The most promising new structures, if any, were also relaxed in r²SCAN, and count where it finds them clearly lower. A still lower one isn't ruled out.", "But for a few atoms, the crystal's cell is nearly 2 copies of a smaller one. The smaller cell's bands and phonon branches are folded into this one's zone, so a gap may be direct, or a state or mode lie at Γ, only by that folding.", "Each charge's spin was chosen at a k-point that splits degenerate levels, and in PBEsol unless another came close there, so a higher one may be the true one. Only the nearest neighbours are listed, so longer bonds may be left out.", "The remaining notes are on the crystal's structure and ground state.", "The gap in r²SCAN is typically 20 to 30% too narrow, by our tests."], "caution": "Some of these results are doubtful; see the notes after them.", "values": {"host_band_gap_eV": 6.41, "stable_charges": null, "transition_levels": [{"charges": "+1/0", "above_valence_band_eV": null, "below_conduction_band_eV": null}, {"charges": "0/-2", "above_valence_band_eV": null, "below_conduction_band_eV": null}, {"charges": "-2/-3", "above_valence_band_eV": 1.7, "below_conduction_band_eV": 4.71}]}, "structure": {"cell": {"a": 5.656, "c": 27.116}, "sites": [["Zn", "3a", 0, 0, 0.0002], ["Al", "3a", 0, 0, 0.1185], ["Al", "3a", 0, 0, 0.3118], ["Al", "3a", 0, 0, 0.5001], ["Al", "3a", 0, 0, 0.6213], ["Al", "9b", 0.1615, 0.8385, 0.8895], ["Al", "9b", 0.1686, 0.8314, 0.3968], ["O", "3a", 0, 0, 0.1874], ["O", "3a", 0, 0, 0.4344], ["O", "3a", 0, 0, 0.6878], ["O", "3a", 0, 0, 0.9273], ["O", "9b", 0.1542, 0.8458, 0.2676], ["O", "9b", 0.165, 0.835, 0.7629], ["O", "9b", 0.166, 0.834, 0.5237], ["O", "9b", 0.1875, 0.8125, 0.0217]], "relaxed_in": "r²SCAN", "starting_structure": "a calculated one from the Materials Project"}, "ground_state": {"method": "r²SCAN", "program": "our DFT code", "energy_above_hull_meV_per_atom": 29, "magnetic_order": "none"}, "notes_on_the_results": {"notes": ["Charges from +3 to −3 were calculated, in a supercell of 81 atoms whose images lie 9.6 Å apart. There, at one mean-value k-point, away from Γ, VASP relaxed 43 defect structures with PBEsol, and then, with r²SCAN, the best at each charge that the defect held. A relaxation stops, often at its first step in the second functional, once it is predicted to gain under 4 meV more in the first or 8 meV in the second, and that gain is counted. One that runs out of steps may have up to 50 meV left. The size correction (after Kumagai and Oba) uses a static permittivity of 8.4 to 8.6 by axis. Of three sites it is on the one that is lowest at a charge of −3, by 1.44 and 2.07 eV in PBEsol. Its other charges were started only there, and on another site its levels may differ. Of the six sites that Al has, only three were calculated.", "VASP then ran HSE06 on five of the defect's structures and on the perfect cell, with the atoms held. Those are the states that were stable in r²SCAN or might become so, and the hybrid hasn't tested any other charge. The valence-band top is the perfect cell's highest level, moved by r²SCAN's step from its k-point to the true top, and the gap of 6.4 eV is HSE06's by our DFT code.", "As the Fermi level rises through the gap, the defect's charge seems to go from +1 to 0, then −2, then −3. (+1/0) isn't settled, and came out 0.98 eV above the valence-band top and 5.43 eV below the conduction-band bottom. (0/−2) isn't settled: at a charge of −1, a further hole may well be held like the one before it, but this method can't show by how much. Whatever that state's energy, the charges 0 and −2 cross 1.29 eV above the valence-band top and 5.11 eV below the conduction-band bottom. The charge of 0 may not be stable at all, since the state at a charge of −1 may lie lower. (−2/−3) lies 1.70 eV above the valence-band top and 4.71 eV below the conduction-band bottom.", "Counting from the valence-band top, the study from r²SCAN's energies, in the same gap, has (+2/+1) at 0.25 eV; (+1/−2) unsettled at 1.03 eV; (−2/−3) at 2.59 eV. That study's energy at a charge of −2 isn't plain r²SCAN's, whose self-interaction tends to spread a carrier. The trapped hole's energy is taken from its orbital, as calculated in the same structure without that carrier. Not all of that study's levels are settled.", "At a charge of −3, its 4 nearest O (at first 1.81 to 1.84 Å away) move about 0.25 Å outwards. At a charge of −2, with one unpaired electron and 74% of the atoms' spin on one O, its 4 nearest O (at first 1.81 to 1.84 Å away) move about 0.25 Å outwards. At a charge of 0, with one unpaired electron and 76% of the atoms' spin on one O, one O atom nearby moves 2.0 Å, into the empty site, and then has 1 O at 1.42 Å. At a charge of +1, with two unpaired electrons and 48% of the atoms' spin on one O, one O atom nearby moves 1.9 Å, into the empty site, and then has 1 O at 1.34 Å.", "At a charge of 0, HSE06 leaves a force of 1.8 eV/Å, net of any in the perfect cell, on an atom, so that state might gain up to some tenths of an eV by relaxing. With self-interaction taken out, the study in r²SCAN traps a hole 2.59 eV from the valence-band top, at a charge of −2. Methods can differ by half an eV or more on such a carrier, even on one structure.", "The study in r²SCAN has these doubts, which the hybrid hasn't tested. With the Fermi level at the valence-band top, Zn on Al's site and a distant vacancy of Zn together cost 1.7 eV less, so there this vacancy may turn into such a pair.", "HSE06 often makes so wide a gap too narrow, by a few tenths of an eV or, in the widest, by over 2 eV, so levels may lie further from one edge or both than is given, and one just inside the true gap may be missed."]}, "run_times": {"this_property": ["Our DFT code, r²SCAN single point (27 atoms, 32 k-points): 10 s on 4 vCPUs (Intel Xeon Platinum 8488C).", "Our DFT code, HSE06 single point with band energies (27 atoms, 25 k-points, bands at 1 k-point): 41 s on 16 vCPUs (AMD EPYC).", "Our DFT code, r²SCAN single point with band energies (27 atoms, 108 k-points, bands at 4 k-points): 18 s on 4 vCPUs (AMD EPYC).", "Our DFT code, r²SCAN DFPT Γ-point phonons, permittivity and Born charges with their ground state (27 atoms, 32 k-points, further k-points of its own for the field's response): 43 s on 16 vCPUs (AMD EPYC).", "pydefect, finite-size charge corrections, 56 runs: 2 to 4 s each on 4 vCPUs, summing to 2.2 min.", "Its runs, timed or not, include those on the perfect crystal, and the semilocal search for the defect's structures."]}}